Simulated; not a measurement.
{"material": "amorphous Al₆₈Si₃₂ oxynitride with 31% N", "family": "amorphous high-κ oxides", "design": {"base": "Al", "second": "Si", "second_percent": 32, "third": null, "third_percent": 0, "fourth": null, "fourth_percent": 0, "nitrogen": 31}, "nominal_atomic_percent": {"Al": 27.9, "N": 18.28, "O": 40.69, "Si": 13.13}, "method": "One cell of this glass, which learned potentials quenched from the melt and DFT then relaxed. One cell's values scatter about the glass's. Springs kept the hot anions from pairing. So fast a quench leaves more disorder than a real glass has, and the composition may really crystallise or unmix. VASP then calculated the cells in r²SCAN+rVV10 at one k-point, without spin. A cell counts as relaxed if no force is over 0.15 eV/Å. A learned potential proposes how the ions follow a strain or a field, and directions in which it slides are pinned. That can leave one cell's modulus a fifth too high. The moduli are Voigt's averages, an upper bound. Neighbours are counted within 1.32 times the cation's usual distance to its three nearest anions, and their means are over the cations. The mean bond length averages each kind of bond's median. The formation energy is from the elements' crystals and molecules, whose runs had their own cutoff and k-meshes, with no correction. The electrons' responses are plain r²SCAN's. The spectrum is of independent electrons on a finer mesh, with the empty bands raised by HSE06's shift. Tauc's line is fitted where α is 30,000 to 200,000 per cm, and no gap is given where it ends well below the cells' lowest transitions. The index is at 633 nm, from ε∞ in a finite field, with that spectrum's dispersion.", "check_against_measurements": {"summary": "Against measurements on dense films and bulk glasses of oxides and oxynitrides, this method's mean error, and its root-mean-square error in a change, were: density 1% low and 5% (45 cases); Young's modulus 18% low and 21% (29 cases); index 1% high and 3% (34 cases); dielectric constant κ 3% low and 37% (76 cases); Tauc gap 13% low and 23% (31 cases, and 1 with no value). Over amorphous materials of all sorts, they were 1% high and 2% for 50 bond lengths, and 1% high and 13% for 53 coordination numbers. No formation energy or thermal conductivity was compared.", "properties": {"density": {"bar": "met", "least_change_taken_as_resolved": "12%"}, "Young's modulus": {"bar": "missed, with an error in a change of 21% (23% among films), against a bar of 11% and 64% for predicting no change", "least_change_taken_as_resolved": "26%"}, "refractive index": {"bar": "missed, with an error in a change of 4.1% among films, against a bar of 3.5% and 19% for predicting no change", "least_change_taken_as_resolved": "7%"}, "dielectric constant κ": {"bar": "missed, with an error in a change of 37% (45% among films), against a bar of 15% and 90% for predicting no change", "least_change_taken_as_resolved": "57%"}, "Tauc gap": {"bar": "missed, with an error in a change of 23%, against a bar of 9% and 39% for predicting no change", "least_change_taken_as_resolved": "26%"}, "mean bond length": {"bar": "missed, with an error in a change of 2.7% among films, against a bar of 2% and 22% for predicting no change", "least_change_taken_as_resolved": "4%"}, "mean coordination number": {"bar": "missed, with an error in a change of 13% (15% among films), against a bar of 10% and 69% for predicting no change", "least_change_taken_as_resolved": "17%"}}}, "atoms_in_the_cell": {"Al": 28, "N": 18, "O": 41, "Si": 13}, "density_g_per_cm3": 3.139, "youngs_modulus_gpa": 188.632, "mean_coordination": 4.39, "mean_bond_length_angstrom": 1.803, "formation_energy_ev_per_atom": -2.511, "bulk_modulus_gpa": 146.406, "shear_modulus_gpa": 73.383, "failures": [], "structure_from_the_learned_potential": {"cubic_cell_side_angstrom": 10.234, "positions_angstrom": {"Al": [[5.691, 8.074, 6.36], [8.961, 4.91, 3.695], [0.758, 6.439, 2.898], [3.869, 1.312, 3.09], [2.015, 8.851, 7.899], [1.413, 0.202, 1.533], [8.213, 6.105, 5.998], [1.174, 4.96, 0.522], [0.721, 6.216, 8.1], [9.735, 3.485, 8.135], [1.452, 1.563, 6.283], [9.838, 8.723, 10.179], [6.178, 1.797, 1.906], [2.793, 4.244, 7.437], [4.126, 3.697, 1.888], [2.61, 6.997, 5.594], [5.526, 4.916, 7.04], [8.988, 0.42, 7.564], [2.445, 7.634, 0.202], [3.729, 4.521, 4.382], [7.486, 0.518, 9.788], [0.986, 4.477, 5.41], [8.669, 10.144, 2.334], [3.034, 8.583, 3.169], [8.993, 2.875, 1.215], [3.289, 1.877, 9.958], [3.669, 5.009, 9.752], [5.875, 9.333, 1.966]], "N": [[2.965, 10.207, 3.902], [2.146, 10.118, 6.605], [5.563, 3.099, 7.507], [9.315, 10.209, 9.338], [4.707, 0.748, 5.896], [4.017, 8.189, 5.564], [9.188, 6.348, 2.641], [4.319, 1.904, 1.309], [5.887, 9.812, 0.173], [5.721, 0.536, 3.237], [1.687, 0.968, 10.105], [7.385, 1.135, 8.018], [7.888, 1.285, 1.309], [8.62, 7.402, 0.098], [0.16, 1.738, 7.586], [6.528, 6.313, 1.54], [6.993, 2.135, 5.334], [2.683, 5.165, 5.676]], "O": [[2.98, 2.549, 6.7], [2.037, 5.799, 9.288], [3.079, 3.375, 9.023], [1.926, 7.355, 3.909], [9.587, 2.601, 9.722], [2.774, 4.367, 1.014], [8.281, 7.515, 4.979], [7.761, 4.016, 0.915], [1.599, 7.33, 7.004], [6.775, 9.437, 5.437], [4.286, 5.411, 2.891], [1.04, 1.546, 2.604], [2.48, 8.959, 1.513], [0.386, 3.658, 1.433], [1.007, 8.141, 9.282], [3.997, 6.674, 0.532], [9.852, 5.151, 9.389], [1.32, 6.601, 1.267], [4.736, 8.05, 2.608], [9.178, 3.186, 3.199], [7.546, 8.681, 2.209], [5.689, 8.836, 7.904], [9.072, 6.579, 7.637], [3.397, 8.737, 9.126], [4.267, 0.921, 8.619], [5.225, 4.293, 5.263], [8.879, 10.099, 4.03], [0.933, 2.722, 4.926], [0.894, 4.45, 7.335], [6.082, 3.28, 2.939], [5.172, 4.35, 0.401], [7.476, 4.846, 4.612], [10.122, 9.473, 1.561], [7.073, 5.51, 9.17], [8.204, 3.74, 7.268], [9.72, 5.356, 5.298], [3.472, 3.023, 3.511], [4.153, 5.388, 7.993], [1.086, 4.685, 3.515], [9.273, 9.394, 6.478], [6.447, 6.401, 6.572]], "Si": [[6.119, 0.682, 4.93], [0.632, 3.037, 3.111], [4.87, 9.55, 9.063], [8.547, 6.221, 9.158], [3.419, 9.84, 5.516], [4.897, 6.567, 1.901], [6.645, 4.995, 0.445], [6.504, 3.561, 4.485], [0.267, 1.268, 9.288], [8.048, 7.14, 1.711], [7.102, 2.498, 7.12], [4.431, 1.858, 7.188], [8.438, 9.069, 5.169]]}}, "structure_relaxed_by_dft": {"cubic_cell_side_angstrom": 10.238, "positions_angstrom": {"Al": [[5.698, 8.074, 6.357], [8.968, 4.914, 3.708], [0.761, 6.446, 2.893], [3.878, 1.315, 3.094], [2.023, 8.846, 7.89], [1.417, 0.197, 1.541], [8.216, 6.11, 6.016], [1.165, 4.963, 0.514], [0.729, 6.231, 8.104], [9.742, 3.486, 8.14], [1.451, 1.559, 6.285], [9.848, 8.722, 10.18], [6.192, 1.814, 1.909], [2.791, 4.241, 7.435], [4.118, 3.701, 1.883], [2.617, 6.999, 5.587], [5.525, 4.916, 7.042], [8.995, 0.43, 7.572], [2.445, 7.625, 0.19], [3.735, 4.522, 4.381], [7.494, 0.51, 9.793], [0.981, 4.483, 5.42], [8.681, 10.144, 2.336], [3.034, 8.582, 3.147], [8.996, 2.88, 1.219], [3.293, 1.879, 9.965], [3.667, 5.01, 9.752], [5.88, 9.338, 1.965]], "N": [[2.967, 10.206, 3.888], [2.15, 10.122, 6.603], [5.56, 3.099, 7.511], [9.324, 10.215, 9.342], [4.708, 0.757, 5.891], [4.024, 8.193, 5.566], [9.191, 6.358, 2.658], [4.33, 1.905, 1.31], [5.892, 9.805, 0.17], [5.726, 0.542, 3.237], [1.694, 0.959, 10.113], [7.389, 1.137, 8.026], [7.899, 1.283, 1.308], [8.621, 7.405, 0.103], [0.166, 1.745, 7.598], [6.531, 6.315, 1.54], [6.996, 2.145, 5.335], [2.685, 5.164, 5.681]], "O": [[2.972, 2.546, 6.705], [2.043, 5.813, 9.293], [3.078, 3.372, 9.022], [1.941, 7.353, 3.898], [9.609, 2.609, 9.737], [2.767, 4.364, 1.006], [8.28, 7.519, 4.997], [7.755, 4.008, 0.911], [1.602, 7.331, 6.994], [6.776, 9.448, 5.442], [4.279, 5.413, 2.888], [1.029, 1.55, 2.601], [2.48, 8.958, 1.493], [0.374, 3.68, 1.451], [1.006, 8.134, 9.272], [3.997, 6.672, 0.528], [9.868, 5.156, 9.407], [1.316, 6.602, 1.262], [4.738, 8.058, 2.601], [9.167, 3.187, 3.206], [7.549, 8.689, 2.207], [5.695, 8.843, 7.894], [9.085, 6.578, 7.65], [3.399, 8.729, 9.119], [4.266, 0.915, 8.622], [5.229, 4.306, 5.266], [8.881, 10.103, 4.032], [0.929, 2.722, 4.929], [0.896, 4.455, 7.343], [6.078, 3.291, 2.939], [5.166, 4.358, 0.403], [7.477, 4.855, 4.615], [10.128, 9.474, 1.556], [7.081, 5.511, 9.175], [8.203, 3.743, 7.281], [9.712, 5.346, 5.321], [3.473, 3.027, 3.509], [4.153, 5.382, 8.0], [1.064, 4.695, 3.531], [9.274, 9.406, 6.487], [6.451, 6.399, 6.583]], "Si": [[6.121, 0.693, 4.927], [0.623, 3.039, 3.123], [4.876, 9.545, 9.064], [8.558, 6.218, 9.173], [3.421, 9.844, 5.509], [4.899, 6.57, 1.898], [6.644, 4.996, 0.444], [6.508, 3.568, 4.485], [0.275, 1.268, 9.298], [8.054, 7.143, 1.719], [7.099, 2.497, 7.128], [4.43, 1.855, 7.192], [8.434, 9.077, 5.177]]}}, "run_times": ["melt and quench on the learned potential PET-MAD-S 1.6 (with VASP's single points, to correct its pressure), 6 runs (100 to 102 atoms): 5,073 to 8,174 s each on 4 vCPUs (AMD EPYC, Intel Xeon).", "r²SCAN+rVV10 relaxation in VASP, 6 runs (100 to 102 atoms): 206 to 364 s each on 16 vCPUs (AMD EPYC, Intel Xeon).", "r²SCAN response to a field in VASP, 4 runs (100 to 102 atoms): 355 to 837 s each on 16 vCPUs (AMD EPYC, Intel Xeon).", "r²SCAN+rVV10 force constants in VASP, 4 runs (100 to 102 atoms): 348 to 658 s each on 16 vCPUs (AMD EPYC, Intel Xeon).", "r²SCAN+rVV10 elastic constants in VASP, 6 runs (100 to 102 atoms): 504 to 986 s each on 16 vCPUs (AMD EPYC, Intel Xeon).", "HSE06 levels in VASP, 4 runs (100 to 102 atoms): 76 to 143 s each on 16 vCPUs (AMD EPYC, Intel Xeon).", "r²SCAN optical spectrum in VASP, 4 runs (100 to 102 atoms): 231 to 751 s each on 16 vCPUs (AMD EPYC, Intel Xeon)."]}